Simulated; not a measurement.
{"series": "Wet etching by HF, with 3 further water molecules: Si(SiH₃)–SiH₃, with OH or F on the centre", "what_changes": "the number of F groups on the centre", "about": "These values are gathered from the members' own records, and the series may have further members that aren't given here. A pair of members is compared in the methods that have both. The methods disagree on it if two put it in opposite orders, each by more than any stated margin, and it's otherwise too close to tell if one is within that margin. Signs are counted likewise. A percentage is null where the mean size is within the margin. Agreement between methods doesn't show that they're right.", "quantities": [{"quantity": "the free-energy barrier at 25 °C, in kJ/mol, as the largest rise from the separate reactants, their complex or an intermediate", "methods_and_checks": ["Each cluster is a free molecule, whose name gives the bond that breaks after a dash, or as atoms 1 and 2 of its SMILES, and one step's rate isn't a film's etch rate. The functionals' values are def2-TZVPD single points by PySCF 2.15.1, in SMD water unless another continuum is named, on B3LYP-D4's structures, which a learned potential proposed, and with B3LYP-D4's vibrations. Any CCSD(T) is Psi4 1.11's DLPNO, with MP2's correction to the basis limit and ωB97M-V's solvation. The separate reactants are the cluster alone, and the etchant with its waters, each at 1 mol/L but for water, which is pure. Every method's barrier is along the path whose top is the lowest found by ωB97M-V, though it may start from a minimum beside that path, and every method's highest free energy is on that same path, which needn't be the lowest by the other methods. These calculations missed their check against measurements. ωB97M-V's barriers are 13 kJ/mol (17%) off on average for molecules in water, and order 49 of 53 clearly different pairs rightly, but its differences are about as far off as the measured ones are large. Against films' etch rates it's 27 kJ/mol (30%) off for Si, Ge and their compounds, and 44 (54%) too low for metals' oxides. It orders only 24 of 35 clear pairs of films rightly, and wrongly makes nitride faster than silica in dilute HF, and Ge slower than Si in H₂O₂."], "members": [{"member": "Si(SiH₃)(OH)₂–SiH₃", "note": "Associative.", "ωB97M-V": 70.8, "PBE0-D3(BJ)": 73.2, "r²SCAN-D4": 69.5, "LC-ωPBE-D3(BJ)": 91.0, "CCSD(T)": 82.8, "ωB97M-V in C-PCM": 81.0}, {"member": "Si(SiH₃)(OH)F–SiH₃", "note": "Associative.", "ωB97M-V": 74.7, "PBE0-D3(BJ)": 76.3, "r²SCAN-D4": 69.7, "LC-ωPBE-D3(BJ)": 90.6, "CCSD(T)": 89.5, "ωB97M-V in C-PCM": 88.5}, {"member": "Si(SiH₃)F₂–SiH₃", "note": "Associative.", "ωB97M-V": 69.7, "PBE0-D3(BJ)": 78.1, "r²SCAN-D4": 65.5, "LC-ωPBE-D3(BJ)": 87.9, "CCSD(T)": 84.6, "ωB97M-V in C-PCM": 81.4}], "agreement": {"margin": 4.0, "all methods": {"on_each_member's_sign": {"agree": 3, "disagree": 0}, "on_each_pair's_order": {"agree": 0, "disagree": 0, "too_close_to_tell": 3}}, "PBE0-D3(BJ) against ωB97M-V": {"on_each_member's_sign": {"agree": 3, "disagree": 0}, "on_each_pair's_order": {"agree": 0, "disagree": 0, "too_close_to_tell": 3}, "mean_difference": 4.13, "mean_absolute_difference_as_percent_of_the_mean_size": 5.8, "mean_absolute_difference_in_changes_between_members_as_percent_of_their_mean_size": null}, "r²SCAN-D4 against ωB97M-V": {"on_each_member's_sign": {"agree": 3, "disagree": 0}, "on_each_pair's_order": {"agree": 1, "disagree": 0, "too_close_to_tell": 2}, "mean_difference": -3.5, "mean_absolute_difference_as_percent_of_the_mean_size": 4.9, "mean_absolute_difference_in_changes_between_members_as_percent_of_their_mean_size": null}, "LC-ωPBE-D3(BJ) against ωB97M-V": {"on_each_member's_sign": {"agree": 3, "disagree": 0}, "on_each_pair's_order": {"agree": 0, "disagree": 0, "too_close_to_tell": 3}, "mean_difference": 18.1, "mean_absolute_difference_as_percent_of_the_mean_size": 25.2, "mean_absolute_difference_in_changes_between_members_as_percent_of_their_mean_size": null}, "CCSD(T) against ωB97M-V": {"on_each_member's_sign": {"agree": 3, "disagree": 0}, "on_each_pair's_order": {"agree": 1, "disagree": 0, "too_close_to_tell": 2}, "mean_difference": 13.9, "mean_absolute_difference_as_percent_of_the_mean_size": 19.4, "mean_absolute_difference_in_changes_between_members_as_percent_of_their_mean_size": null}, "ωB97M-V in C-PCM against ωB97M-V": {"on_each_member's_sign": {"agree": 3, "disagree": 0}, "on_each_pair's_order": {"agree": 1, "disagree": 0, "too_close_to_tell": 2}, "mean_difference": 11.9, "mean_absolute_difference_as_percent_of_the_mean_size": 16.6, "mean_absolute_difference_in_changes_between_members_as_percent_of_their_mean_size": null}}}, {"quantity": "the path's highest free energy above the separate reactants at 25 °C, in kJ/mol", "methods_and_checks": ["Each cluster is a free molecule, whose name gives the bond that breaks after a dash, or as atoms 1 and 2 of its SMILES, and one step's rate isn't a film's etch rate. The functionals' values are def2-TZVPD single points by PySCF 2.15.1, in SMD water unless another continuum is named, on B3LYP-D4's structures, which a learned potential proposed, and with B3LYP-D4's vibrations. Any CCSD(T) is Psi4 1.11's DLPNO, with MP2's correction to the basis limit and ωB97M-V's solvation. The separate reactants are the cluster alone, and the etchant with its waters, each at 1 mol/L but for water, which is pure. Every method's barrier is along the path whose top is the lowest found by ωB97M-V, though it may start from a minimum beside that path, and every method's highest free energy is on that same path, which needn't be the lowest by the other methods. These calculations missed their check against measurements. ωB97M-V's barriers are 13 kJ/mol (17%) off on average for molecules in water, and order 49 of 53 clearly different pairs rightly, but its differences are about as far off as the measured ones are large. Against films' etch rates it's 27 kJ/mol (30%) off for Si, Ge and their compounds, and 44 (54%) too low for metals' oxides. It orders only 24 of 35 clear pairs of films rightly, and wrongly makes nitride faster than silica in dilute HF, and Ge slower than Si in H₂O₂."], "members": [{"member": "Si(SiH₃)(OH)₂–SiH₃", "ωB97M-V": 70.8, "PBE0-D3(BJ)": 73.2, "r²SCAN-D4": 69.5, "LC-ωPBE-D3(BJ)": 91.0, "CCSD(T)": 82.8, "ωB97M-V in C-PCM": 81.0}, {"member": "Si(SiH₃)(OH)F–SiH₃", "ωB97M-V": 74.7, "PBE0-D3(BJ)": 76.3, "r²SCAN-D4": 69.7, "LC-ωPBE-D3(BJ)": 90.6, "CCSD(T)": 89.5, "ωB97M-V in C-PCM": 88.5}, {"member": "Si(SiH₃)F₂–SiH₃", "ωB97M-V": 69.7, "PBE0-D3(BJ)": 78.1, "r²SCAN-D4": 65.5, "LC-ωPBE-D3(BJ)": 87.9, "CCSD(T)": 84.6, "ωB97M-V in C-PCM": 81.4}], "agreement": {"margin": 4.0, "all methods": {"on_each_member's_sign": {"agree": 3, "disagree": 0}, "on_each_pair's_order": {"agree": 0, "disagree": 0, "too_close_to_tell": 3}}, "PBE0-D3(BJ) against ωB97M-V": {"on_each_member's_sign": {"agree": 3, "disagree": 0}, "on_each_pair's_order": {"agree": 0, "disagree": 0, "too_close_to_tell": 3}, "mean_difference": 4.13, "mean_absolute_difference_as_percent_of_the_mean_size": 5.8, "mean_absolute_difference_in_changes_between_members_as_percent_of_their_mean_size": null}, "r²SCAN-D4 against ωB97M-V": {"on_each_member's_sign": {"agree": 3, "disagree": 0}, "on_each_pair's_order": {"agree": 1, "disagree": 0, "too_close_to_tell": 2}, "mean_difference": -3.5, "mean_absolute_difference_as_percent_of_the_mean_size": 4.9, "mean_absolute_difference_in_changes_between_members_as_percent_of_their_mean_size": null}, "LC-ωPBE-D3(BJ) against ωB97M-V": {"on_each_member's_sign": {"agree": 3, "disagree": 0}, "on_each_pair's_order": {"agree": 0, "disagree": 0, "too_close_to_tell": 3}, "mean_difference": 18.1, "mean_absolute_difference_as_percent_of_the_mean_size": 25.2, "mean_absolute_difference_in_changes_between_members_as_percent_of_their_mean_size": null}, "CCSD(T) against ωB97M-V": {"on_each_member's_sign": {"agree": 3, "disagree": 0}, "on_each_pair's_order": {"agree": 1, "disagree": 0, "too_close_to_tell": 2}, "mean_difference": 13.9, "mean_absolute_difference_as_percent_of_the_mean_size": 19.4, "mean_absolute_difference_in_changes_between_members_as_percent_of_their_mean_size": null}, "ωB97M-V in C-PCM against ωB97M-V": {"on_each_member's_sign": {"agree": 3, "disagree": 0}, "on_each_pair's_order": {"agree": 1, "disagree": 0, "too_close_to_tell": 2}, "mean_difference": 11.9, "mean_absolute_difference_as_percent_of_the_mean_size": 16.6, "mean_absolute_difference_in_changes_between_members_as_percent_of_their_mean_size": null}}}, {"quantity": "the free energy of the whole reaction with the neutral reagent, between separate molecules with no explicit water at 25 °C, in kJ/mol", "methods_and_checks": ["Each cluster is a free molecule, whose name gives the bond that breaks after a dash, or as atoms 1 and 2 of its SMILES, and one step's rate isn't a film's etch rate. The functionals' values are def2-TZVPD single points by PySCF 2.15.1, in SMD water unless another continuum is named, on B3LYP-D4's structures, which a learned potential proposed, and with B3LYP-D4's vibrations. Any CCSD(T) is Psi4 1.11's DLPNO, with MP2's correction to the basis limit and ωB97M-V's solvation. The separate reactants are the cluster alone, and the etchant with its waters, each at 1 mol/L but for water, which is pure.", "Against eight measured equilibria, ωB97M-V's net reactions are 28 kJ/mol (109%) too favourable for the four in which HF replaces a borate's OH, and 6 (47%) off on average for the rest.", "Against the NBS tables (Wagman et al., J. Phys. Chem. Ref. Data 11, Suppl. 2, 1982), ωB97M-V in SMD hydrates a lone HF 14 kJ/mol (43%) too weakly, and a water 4 kJ/mol (16%) too strongly, which by itself makes the side with HF too high."], "members": [{"member": "Si(SiH₃)(OH)₂–SiH₃", "ωB97M-V": -163.4, "PBE0-D3(BJ)": -140.1, "r²SCAN-D4": -158.7, "LC-ωPBE-D3(BJ)": -147.7, "CCSD(T)": -158.3, "ωB97M-V in C-PCM": -165.0}, {"member": "Si(SiH₃)(OH)F–SiH₃", "ωB97M-V": -162.2, "PBE0-D3(BJ)": -139.0, "r²SCAN-D4": -157.2, "LC-ωPBE-D3(BJ)": -146.5, "CCSD(T)": -158.1, "ωB97M-V in C-PCM": -164.0}, {"member": "Si(SiH₃)F₂–SiH₃", "ωB97M-V": -158.3, "PBE0-D3(BJ)": -135.7, "r²SCAN-D4": -154.2, "LC-ωPBE-D3(BJ)": -142.3, "CCSD(T)": -155.2, "ωB97M-V in C-PCM": -159.9}], "agreement": {"margin": 4.0, "all methods": {"on_each_member's_sign": {"agree": 3, "disagree": 0}, "on_each_pair's_order": {"agree": 0, "disagree": 0, "too_close_to_tell": 3}}, "PBE0-D3(BJ) against ωB97M-V": {"on_each_member's_sign": {"agree": 3, "disagree": 0}, "on_each_pair's_order": {"agree": 1, "disagree": 0, "too_close_to_tell": 2}, "mean_difference": 23.0, "mean_absolute_difference_as_percent_of_the_mean_size": 14.3, "mean_absolute_difference_in_changes_between_members_as_percent_of_their_mean_size": null}, "r²SCAN-D4 against ωB97M-V": {"on_each_member's_sign": {"agree": 3, "disagree": 0}, "on_each_pair's_order": {"agree": 1, "disagree": 0, "too_close_to_tell": 2}, "mean_difference": 4.6, "mean_absolute_difference_as_percent_of_the_mean_size": 2.9, "mean_absolute_difference_in_changes_between_members_as_percent_of_their_mean_size": null}, "LC-ωPBE-D3(BJ) against ωB97M-V": {"on_each_member's_sign": {"agree": 3, "disagree": 0}, "on_each_pair's_order": {"agree": 1, "disagree": 0, "too_close_to_tell": 2}, "mean_difference": 15.8, "mean_absolute_difference_as_percent_of_the_mean_size": 9.8, "mean_absolute_difference_in_changes_between_members_as_percent_of_their_mean_size": null}, "CCSD(T) against ωB97M-V": {"on_each_member's_sign": {"agree": 3, "disagree": 0}, "on_each_pair's_order": {"agree": 0, "disagree": 0, "too_close_to_tell": 3}, "mean_difference": 4.1, "mean_absolute_difference_as_percent_of_the_mean_size": 2.5, "mean_absolute_difference_in_changes_between_members_as_percent_of_their_mean_size": null}, "ωB97M-V in C-PCM against ωB97M-V": {"on_each_member's_sign": {"agree": 3, "disagree": 0}, "on_each_pair's_order": {"agree": 1, "disagree": 0, "too_close_to_tell": 2}, "mean_difference": -1.67, "mean_absolute_difference_as_percent_of_the_mean_size": 1.0, "mean_absolute_difference_in_changes_between_members_as_percent_of_their_mean_size": null}}}]}